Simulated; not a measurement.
{"material": "amorphous Al₄₀Y₂₁Si₂₀Hf₁₉ oxynitride with 14% N", "family": "amorphous high-κ oxides", "design": {"base": "Al", "second": "Si", "second_percent": 20, "third": "Y", "third_percent": 21, "fourth": "Hf", "fourth_percent": 19, "nitrogen": 14}, "nominal_atomic_percent": {"Al": 15.48, "Hf": 7.35, "N": 8.58, "O": 52.72, "Si": 7.74, "Y": 8.13}, "method": "One cell of this glass, which learned potentials quenched from the melt and DFT then relaxed. One cell's values scatter about the glass's. Springs kept the hot anions from pairing. So fast a quench leaves more disorder than a real glass has, and the composition may really crystallise or unmix. VASP then calculated the cells in r²SCAN+rVV10 at one k-point, without spin. A cell counts as relaxed if no force is over 0.15 eV/Å. A learned potential proposes how the ions follow a strain or a field, and directions in which it slides are pinned. That can leave one cell's modulus a fifth too high. The moduli are Voigt's averages, an upper bound. Neighbours are counted within 1.32 times the cation's usual distance to its three nearest anions, and their means are over the cations. The mean bond length averages each kind of bond's median. The formation energy is from the elements' crystals and molecules, whose runs had their own cutoff and k-meshes, with no correction. The electrons' responses are plain r²SCAN's. The spectrum is of independent electrons on a finer mesh, with the empty bands raised by HSE06's shift. Tauc's line is fitted where α is 30,000 to 200,000 per cm, and no gap is given where it ends well below the cells' lowest transitions. The index is at 633 nm, from ε∞ in a finite field, with that spectrum's dispersion.", "check_against_measurements": {"summary": "Against measurements on dense films and bulk glasses of oxides and oxynitrides, this method's mean error, and its root-mean-square error in a change, were: density 1% low and 5% (45 cases); Young's modulus 18% low and 21% (29 cases); index 1% high and 3% (34 cases); dielectric constant κ 3% low and 37% (76 cases); Tauc gap 13% low and 23% (31 cases, and 1 with no value). Over amorphous materials of all sorts, they were 1% high and 2% for 50 bond lengths, and 1% high and 13% for 53 coordination numbers. No formation energy or thermal conductivity was compared.", "properties": {"density": {"bar": "met", "least_change_taken_as_resolved": "12%"}, "Young's modulus": {"bar": "missed, with an error in a change of 21% (23% among films), against a bar of 11% and 64% for predicting no change", "least_change_taken_as_resolved": "26%"}, "refractive index": {"bar": "missed, with an error in a change of 4.1% among films, against a bar of 3.5% and 19% for predicting no change", "least_change_taken_as_resolved": "7%"}, "dielectric constant κ": {"bar": "missed, with an error in a change of 37% (45% among films), against a bar of 15% and 90% for predicting no change", "least_change_taken_as_resolved": "57%"}, "Tauc gap": {"bar": "missed, with an error in a change of 23%, against a bar of 9% and 39% for predicting no change", "least_change_taken_as_resolved": "26%"}, "mean bond length": {"bar": "missed, with an error in a change of 2.7% among films, against a bar of 2% and 22% for predicting no change", "least_change_taken_as_resolved": "4%"}, "mean coordination number": {"bar": "missed, with an error in a change of 13% (15% among films), against a bar of 10% and 69% for predicting no change", "least_change_taken_as_resolved": "17%"}}}, "atoms_in_the_cell": {"Al": 16, "Hf": 7, "N": 8, "O": 54, "Si": 8, "Y": 8}, "density_g_per_cm3": 4.7, "youngs_modulus_gpa": 134.091, "mean_coordination": 5.026, "mean_bond_length_angstrom": 1.982, "formation_energy_ev_per_atom": -3.118, "static_dielectric_constant": 11.077, "refractive_index": 1.841, "tauc_gap_ev": 4.999, "bulk_modulus_gpa": 109.136, "shear_modulus_gpa": 51.764, "electronic_dielectric_constant": 3.309, "hse06_gap_between_levels_at_gamma_ev": 4.536, "failures": [], "structure_from_the_learned_potential": {"cubic_cell_side_angstrom": 10.834, "positions_angstrom": {"Al": [[3.932, 4.082, 7.579], [7.246, 4.316, 4.081], [4.834, 4.886, 10.075], [7.151, 2.694, 0.304], [3.03, 1.724, 6.803], [9.614, 2.616, 4.158], [5.068, 6.757, 7.613], [1.767, 10.829, 5.15], [5.979, 8.797, 1.134], [4.425, 1.323, 10.092], [1.719, 5.575, 9.789], [8.604, 3.923, 6.713], [5.926, 2.368, 5.418], [6.536, 2.507, 8.396], [0.508, 0.155, 1.94], [6.886, 10.488, 9.934]], "Hf": [[10.079, 4.112, 1.67], [0.506, 7.675, 1.738], [2.038, 2.136, 3.427], [3.805, 8.416, 9.711], [0.671, 4.321, 6.776], [7.025, 0.502, 2.963], [4.848, 3.654, 1.984]], "N": [[0.94, 5.932, 8.123], [8.905, 3.285, 0.13], [8.808, 4.004, 3.3], [3.558, 10.468, 10.383], [6.275, 1.466, 9.9], [8.113, 10.386, 8.687], [3.149, 1.461, 8.686], [2.248, 7.11, 10.649]], "O": [[0.544, 0.269, 3.728], [9.945, 3.161, 5.847], [1.718, 1.354, 1.503], [4.049, 8.199, 7.707], [7.449, 6.054, 4.113], [9.35, 5.552, 9.395], [9.465, 5.501, 6.827], [6.114, 8.099, 4.557], [9.709, 8.471, 0.802], [4.498, 2.686, 6.382], [5.453, 9.991, 2.429], [0.828, 0.574, 9.562], [3.161, 3.72, 3.194], [4.973, 6.511, 9.377], [4.08, 5.607, 6.675], [10.759, 8.102, 3.575], [3.125, 4.467, 9.383], [9.132, 0.116, 6.463], [10.274, 5.994, 2.125], [9.774, 0.243, 1.264], [6.751, 9.68, 6.34], [5.018, 5.96, 3.279], [3.123, 8.066, 5.043], [5.875, 0.818, 4.542], [1.005, 5.554, 5.213], [3.939, 2.387, 0.627], [3.078, 0.265, 3.773], [6.772, 7.504, 1.965], [10.066, 7.947, 8.041], [8.638, 1.182, 3.998], [6.083, 4.128, 0.346], [8.682, 8.041, 5.439], [5.417, 3.873, 8.577], [1.381, 9.506, 1.61], [8.346, 9.649, 2.933], [10.696, 3.362, 8.682], [8.138, 3.409, 8.349], [1.99, 9.356, 8.65], [2.333, 3.448, 7.156], [0.223, 2.9, 3.075], [2.314, 6.718, 2.469], [6.539, 2.028, 1.807], [4.226, 8.077, 1.113], [0.708, 9.745, 6.114], [6.767, 1.414, 6.993], [3.191, 10.804, 6.335], [4.037, 5.316, 0.909], [0.856, 4.485, 0.187], [5.774, 3.404, 3.821], [5.763, 9.106, 10.191], [7.445, 10.103, 0.76], [6.642, 7.045, 6.952], [1.754, 1.802, 5.426], [7.181, 3.699, 5.774]], "Si": [[7.671, 0.005, 7.159], [8.913, 9.714, 1.393], [3.247, 6.725, 1.143], [10.109, 6.37, 8.18], [2.343, 0.017, 9.232], [9.353, 3.889, 9.463], [6.298, 6.93, 3.371], [7.154, 8.114, 5.894]], "Y": [[1.662, 2.616, 10.21], [10.286, 10.076, 8.238], [3.146, 5.951, 4.443], [1.924, 8.017, 6.873], [9.769, 6.31, 4.319], [9.74, 9.898, 4.648], [4.6, 9.805, 5.035], [3.368, 10.312, 1.739]]}}, "structure_relaxed_by_dft": {"cubic_cell_side_angstrom": 10.828, "positions_angstrom": {"Al": [[3.93, 4.089, 7.578], [7.216, 4.316, 4.068], [4.839, 4.885, 10.069], [7.147, 2.684, 0.307], [3.024, 1.737, 6.799], [9.593, 2.615, 4.142], [5.073, 6.76, 7.614], [1.768, 0.002, 5.146], [5.97, 8.783, 1.132], [4.416, 1.316, 10.087], [1.713, 5.566, 9.785], [8.59, 3.935, 6.702], [5.918, 2.364, 5.413], [6.53, 2.51, 8.388], [0.505, 0.152, 1.938], [6.879, 10.482, 9.926]], "Hf": [[10.054, 4.111, 1.676], [0.522, 7.667, 1.741], [2.021, 2.143, 3.429], [3.802, 8.41, 9.707], [0.66, 4.31, 6.768], [7.027, 0.492, 2.961], [4.838, 3.641, 1.982]], "N": [[0.936, 5.937, 8.119], [8.902, 3.262, 0.118], [8.754, 3.967, 3.248], [3.55, 10.457, 10.373], [6.266, 1.464, 9.89], [8.11, 10.389, 8.685], [3.145, 1.464, 8.677], [2.242, 7.103, 10.655]], "O": [[0.547, 0.283, 3.723], [9.93, 3.187, 5.818], [1.686, 1.376, 1.5], [4.057, 8.202, 7.699], [7.47, 6.05, 4.108], [9.339, 5.546, 9.395], [9.467, 5.502, 6.83], [6.123, 8.094, 4.554], [9.706, 8.446, 0.804], [4.496, 2.695, 6.384], [5.448, 9.974, 2.432], [0.827, 0.573, 9.544], [3.151, 3.722, 3.183], [4.97, 6.511, 9.374], [4.078, 5.618, 6.676], [10.772, 8.11, 3.578], [3.128, 4.466, 9.382], [9.133, 0.128, 6.458], [10.284, 5.99, 2.141], [9.756, 0.225, 1.281], [6.757, 9.682, 6.33], [5.035, 5.951, 3.275], [3.135, 8.061, 5.03], [5.876, 0.816, 4.535], [1.02, 5.571, 5.221], [3.943, 2.335, 0.668], [3.073, 0.282, 3.769], [6.782, 7.497, 1.957], [10.038, 7.95, 8.052], [8.637, 1.168, 3.993], [6.074, 4.115, 0.343], [8.694, 8.04, 5.44], [5.416, 3.877, 8.57], [1.388, 9.504, 1.607], [8.337, 9.619, 2.94], [10.681, 3.362, 8.645], [8.128, 3.41, 8.333], [1.992, 9.335, 8.652], [2.335, 3.466, 7.145], [0.217, 2.93, 3.093], [2.321, 6.707, 2.478], [6.543, 2.019, 1.812], [4.229, 8.061, 1.111], [0.717, 9.74, 6.106], [6.76, 1.417, 6.984], [3.19, 10.81, 6.324], [4.033, 5.299, 0.909], [0.835, 4.475, 0.172], [5.745, 3.394, 3.824], [5.749, 9.106, 10.187], [7.436, 10.086, 0.762], [6.647, 7.044, 6.952], [1.736, 1.814, 5.431], [7.174, 3.697, 5.757]], "Si": [[7.672, 0.016, 7.155], [8.897, 9.682, 1.398], [3.249, 6.711, 1.148], [10.1, 6.372, 8.185], [2.347, 0.014, 9.215], [9.341, 3.88, 9.452], [6.315, 6.926, 3.368], [7.163, 8.114, 5.893]], "Y": [[1.643, 2.602, 10.214], [10.282, 10.077, 8.235], [3.155, 5.93, 4.442], [1.929, 8.0, 6.853], [9.781, 6.319, 4.325], [9.741, 9.9, 4.649], [4.601, 9.802, 5.028], [3.374, 10.328, 1.734]]}}, "run_times": ["melt and quench on the learned potential PET-MAD-S 1.6 (with VASP's single points, to correct its pressure), 6 runs (98 to 103 atoms): 3,002 to 8,423 s each on 4 vCPUs (AMD EPYC, Intel Xeon).", "r²SCAN+rVV10 relaxation in VASP, 6 runs (98 to 103 atoms): 328 to 904 s each on 16 vCPUs (AMD EPYC).", "r²SCAN response to a field in VASP, 4 runs (98 to 101 atoms): 1,043 to 3,684 s each on 16 vCPUs (AMD EPYC).", "r²SCAN+rVV10 force constants in VASP, 4 runs (98 to 101 atoms): 545 to 845 s each on 16 vCPUs (AMD EPYC, Intel Xeon).", "r²SCAN+rVV10 elastic constants in VASP, 6 runs (98 to 103 atoms): 620 to 1,821 s each on 16 vCPUs (AMD EPYC, Intel Xeon).", "HSE06 levels in VASP, 4 runs (98 to 101 atoms): 128 to 266 s each on 16 vCPUs (AMD EPYC, Intel Xeon).", "r²SCAN optical spectrum in VASP, 4 runs (98 to 101 atoms): 509 to 633 s each on 16 vCPUs (AMD EPYC)."]}